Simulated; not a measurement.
{"formula": "Li2CaIrCl8", "space_group": "P-1", "property": "magnetic ordering temperature, exchange couplings and magnons", "method": {"name": "r²SCAN+rVV10 fit to collinear orders' energies, with a classical Monte Carlo", "program": "The DFT code and UppASD 6.0.2", "known_error": "On insulators in our tests, it came within a quarter of the measured ordering temperature for 8 of 17, and was mostly too high."}, "notes": ["The couplings are from the energies of collinear orders, with the relaxed crystal held. 14 runs were made, in cells of up to 24 atoms. The k-meshes have 32 to 40 points.", "The magnons are from linear spin-wave theory without anisotropy.", "The Curie–Weiss temperature is much rougher than an ordering temperature, and can have the wrong sign where couplings compete.", "A coupling's neighbours are the number of such pairs that an atom of its first site has, on average.", "With the same couplings, quantum spins S would have mean-field and Curie–Weiss temperatures (S + 1)/S times as large as these classical ones.", "The values leave out spin–orbit coupling.", "The remaining notes are on the crystal's structure and ground state.", "Without a U, the gap in r²SCAN+rVV10 of a compound with moments on an open d shell can be several times too narrow.", "The magnetic orders were compared without spin–orbit coupling, which is strong on Ir, and can change which is lowest.", "r²SCAN+rVV10 can choose the wrong magnetic order, or give one to a crystal that really has none."], "caution": "Some of these results are doubtful; see the notes after them.", "structure": {"cell": {"a": 6.155, "b": 6.262, "c": 7.753, "alpha": 69.96, "beta": 88.2, "gamma": 79.17}, "sites": [["Li", "2i", 0.4601, 0.3337, 0.1929], ["Ca", "1a", 0, 0, 0], ["Ir", "1b", 0, 0, 0.5], ["Cl", "2i", 0.0793, 0.2625, 0.2139], ["Cl", "2i", 0.1282, 0.2214, 0.6472], ["Cl", "2i", 0.3512, 0.783, 0.5176], ["Cl", "2i", 0.4036, 0.7364, 0.0691]], "relaxed_in": "r²SCAN+rVV10", "starting_structure": "a calculated one from the Alexandria database"}, "values": {"neel_temperature_K": 14, "mean_field_temperature_K": 33, "curie_weiss_temperature_K": -20, "model_keeps_the_order": true, "magnon_bandwidth_meV": 20, "fastest_magnon_speed_km_per_s": 13, "slowest_magnon_speed_km_per_s": 1.1, "mean_spins_with_what_they_induce_μB": {"Ir": 1.0}, "chief_couplings": [{"pair": "Ir–Ir", "distance_Å": 6.16, "neighbours": 2, "spins": "opposed", "J_meV": -3.21}, {"pair": "Ir–Ir", "distance_Å": 6.26, "neighbours": 2, "spins": "parallel", "J_meV": 0.81}, {"pair": "Ir–Ir", "distance_Å": 7.75, "neighbours": 2, "spins": "parallel", "J_meV": 0.02}, {"pair": "Ir–Ir", "distance_Å": 7.91, "neighbours": 2, "spins": "opposed", "J_meV": -0.2}]}, "ground_state": {"method": "r²SCAN+rVV10", "program": "dft", "energy_above_hull_meV_per_atom": 43, "magnetic_order": "antiferromagnetic"}, "notes_on_the_results": {"notes": ["They are fitted to E = −Σ J e·e over pairs of unit vectors, so a positive J favours parallel spins. There are 5 couplings, out to 8.1 Å, which take in those of longer bonds. Of the couplings, 1 is too small to tell from none, and taken as none. The fit misses the energies by 0.02 meV per spin, where those energies span 8.1 meV per spin.", "All of one atom's couplings add up to: Ir +8.49 meV. In such a sum each counts as positive where it favours this order. In the model, parallel spins lie 6.8 meV per spin above this order, with the structure held.", "In the model this order is stable against every small turn, so no spiral, canting or other order lies lower.", "In one direction its order has next to no stiffness, since its layers or chains are hardly coupled or since couplings cancel, and a lone layer or chain of such spins never quite orders. So the Monte Carlo's figure is only an estimate: the temperature at which the order spreads across the finite sample that was simulated, or across one of its layers. Whether and where the real crystal orders would depend on its anisotropy and on quantum fluctuations, which are left out."]}, "run_times": {"this_property": ["r²SCAN+rVV10 single point, 14 runs (24 atoms, spin-polarised): from 16 s (32 k-points) to 30 s (40 k-points) on 16 vCPUs (Intel Xeon), summing to 5.0 min.", "UppASD, classical Heisenberg Monte Carlo temperature scan with the model's ground state and spin waves (2 spins and 8 couplings per cell, supercells of some thousands of spins): 27 s on 16 vCPUs (AMD EPYC).", "Together these used 88 vCPU-minutes."]}}